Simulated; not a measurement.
{"material": "amorphous SiO₂/largely crystalline HfO₂ with an oxide layer of 50% B and 50% Sc, at 10.9×10¹⁴ cations/cm²", "family": "thinner and thicker dipole layers between amorphous silica and largely crystalline hafnia", "design": {"dopant": "Sc", "codopant": "B", "share": 50, "cations": 12}, "added_cations_1e14_per_cm2": {"B": 5.44, "Sc": 5.44}, "method": "Learned potentials made this structure. NEP89 quenched the two films, and PET-MAD relaxed them, and then, with every mass set to 25 u, melted the middle of the stack at 5000 K, held it at 3200 K for 4.5 ps, cooled it to 1400 K in 9 ps and then to 100 K, and relaxed it. r²SCAN at 500 eV (PAW, Γ point, dipole correction) then relaxed it for up to 12 steps, towards 0.12 eV/Å. Atoms tagged 0 stayed where the potentials put them, and those tagged 2 moved as one body. The undoped stacks' and crystalline oxides' values were calculated beforehand in the DFT code, with the same PAW files. A threshold shift is the vacuum step of a blank, which is the same stack with a layer of HfO₂, less this stack's. The blank's layer has as many cations as this one. What HSE06 adds to the blank is taken from a blank with eight. No cell was tested for whether bonds still join the silica to the hafnia.", "check_against_measurements": "At this dose the method failed its check. With La, Al and Y, mean shifts from the blank were 0.37 V off, where predicting no shift gives 0.29, though the three came out in the measured order. From the stack with no layer, which wasn't the check's zero, they were 0.20 V off. The measured values were interpolated or scaled from other doses, and the other elements and quantities are unchecked at this one. No measured shift was compared for B. Measured with Sc alone, in other stacks: −0.05 V for a whole film of its oxide, with fixed charge taken out (Adachi et al., ECS Transactions 11(4), 157, 2007).", "limits": "There is no silicon channel, gate metal or fixed charge, and the layer was put at the interface by hand. The potentials have no explicit long-range electrostatics. PET-MAD's energies favour large dipoles more than r²SCAN's do, so it probably exaggerates differences between layers. The slab's free faces can set its gap. The melt's height is fixed by an assumed volume for each oxide, which the added thickness mostly repeats.", "note": "This is one small glass. Its step scatters from glass to glass by 0.6 to 1.2 V, depending on the layer, so only the mean of many is a prediction. A state's shares are as the DFT code divides it among the atoms, and another division would give other shares.", "zero_of_the_shifts": "The blank only adds HfO₂ to HfO₂, which should shift nothing, yet its vacuum step lies 0.41 ± 0.05 V from that of the stack with no layer, for an unknown cause. So the zero of these shifts is unsure by about that much, and those from the blank were mostly more negative than the measured ones. This layer's mean shift is negative from the blank and positive from the stack with no layer, so the calculation doesn't show which way it moves a threshold.", "threshold_shift_of_all_cells_V": {"mean": -0.246, "standard_error": 0.081, "cells": 127, "mean_from_the_stack_with_no_layer": 0.161}, "r2SCAN": {"vacuum_step_hafnia_less_silica_eV": -1.364, "slab_gap_eV": 4.263, "highest_filled_state_shares": {"Si": 0.0, "O": 0.94, "Hf": 0.06, "B": 0.01, "Sc": 0.0}, "lowest_empty_state_shares": {"Si": 0.0, "O": 0.27, "Hf": 0.2, "B": 0.0, "Sc": 0.53}, "threshold_shift_V": -0.065, "largest_force_left_eV_per_angstrom": 0.118, "dopants": {"B": {"effective_coordination_number": 2.92, "oxygen_bond_angstrom": 1.366, "share_of_its_oxygens_on_Si": 0.35, "share_of_its_oxygens_on_Hf": 0.65}, "Sc": {"effective_coordination_number": 4.81, "oxygen_bond_angstrom": 2.074, "share_of_its_oxygens_on_Si": 0.44, "share_of_its_oxygens_on_Hf": 0.68}}, "Si_O_Si_bridges": 38, "oxygens_on_one_Si": 20, "O_O_bonds": 0}, "structure_from_the_learned_potentials": {"cell_angstrom": [10.5, 10.5, 30.0], "elements": "Si Si O O O Si O Si Si O O Si O O Si O O O O O O Si O O Si Si Si Si O O O Si O O O O Si O Si O O O O O Si O O O Si O O Si O Si O O Si O O O Si O Si O O O O O Si O Si O O O O Hf O Hf O Hf O O Hf O Hf Hf O O Hf O O O Hf O Hf O Hf O O O Hf O Hf O Hf Hf O Hf O O O O O O O O O O O O Hf O O O O Hf Hf O O Hf O O O Hf Hf Hf O Hf O O Hf O O O O O O O B Sc B O B O Sc Sc Sc O O Sc B B O Sc O B O O O O O O O O", "tags": "011011000100011110110110101111011001110111111100100100111010000011000100212111112222122221121212211111221112212111212121221212121222212221112211111111111111111111111111111111", "positions_angstrom": [[5.265, 9.789, 6.341], [7.458, 5.828, 9.368], [9.621, 5.379, 13.2], [4.364, 3.748, 6.745], [8.588, 5.458, 10.467], [0.349, 6.362, 12.625], [2.082, 4.79, 7.396], [4.171, 7.804, 8.354], [0.012, 1.104, 7.068], [8.606, 9.96, 11.948], [4.382, 6.175, 8.073], [0.307, 8.926, 6.076], [2.952, 1.602, 7.55], [8.338, 3.043, 13.766], [8.979, 8.41, 11.626], [5.72, 3.432, 10.997], [6.913, 5.671, 14.401], [5.263, 8.869, 7.718], [9.741, 3.41, 11.432], [10.38, 7.868, 12.192], [6.665, 4.502, 8.866], [5.567, 8.066, 10.7], [1.784, 2.927, 9.29], [0.81, 10.486, 6.179], [0.831, 0.407, 13.807], [8.231, 9.89, 6.313], [4.528, 8.929, 13.25], [7.741, 7.038, 14.112], [6.617, 1.325, 12.184], [1.668, 1.58, 14.686], [0.596, 0.721, 8.566], [7.386, 6.292, 17.877], [0.515, 3.29, 13.66], [3.448, 6.298, 5.705], [4.139, 8.991, 5.414], [9.771, 0.631, 13.979], [2.915, 0.556, 11.689], [7.689, 2.112, 9.642], [2.056, 1.378, 8.884], [3.463, 9.66, 12.295], [9.068, 8.308, 9.97], [1.406, 0.646, 12.304], [6.44, 6.848, 10.091], [8.431, 6.036, 16.685], [10.019, 4.691, 10.449], [3.944, 1.731, 12.113], [1.498, 8.148, 5.285], [10.365, 4.466, 8.872], [9.608, 3.733, 13.035], [6.758, 9.815, 5.654], [2.825, 8.132, 7.496], [6.43, 3.09, 9.582], [8.307, 6.558, 8.165], [2.994, 7.885, 5.888], [4.121, 7.997, 9.935], [2.773, 0.55, 10.068], [5.407, 2.47, 12.25], [8.932, 0.849, 6.704], [7.9, 7.584, 12.595], [9.318, 9.075, 5.387], [3.603, 5.219, 6.966], [0.397, 2.699, 6.957], [4.455, 2.186, 7.352], [5.073, 0.924, 6.515], [6.22, 9.484, 10.401], [0.672, 5.601, 11.196], [5.297, 2.321, 8.751], [10.45, 8.149, 7.494], [1.056, 3.74, 8.066], [5.297, 7.873, 12.298], [9.045, 8.014, 8.324], [8.076, 9.159, 7.746], [2.155, 5.671, 24.655], [0.972, 7.518, 20.215], [9.151, 5.671, 24.652], [9.486, 8.523, 19.665], [8.134, 10.375, 18.735], [2.157, 8.8, 19.162], [10.112, 6.015, 18.645], [7.462, 0.589, 20.5], [9.144, 2.861, 24.711], [2.15, 0.42, 24.661], [0.402, 1.712, 24.289], [0.406, 0.459, 22.706], [2.108, 3.272, 19.236], [9.158, 9.55, 23.192], [9.156, 0.422, 24.663], [0.401, 3.185, 22.903], [3.903, 6.96, 24.288], [0.293, 6.486, 16.437], [5.819, 9.746, 20.804], [5.653, 8.11, 24.715], [7.359, 6.039, 20.703], [5.648, 0.42, 24.648], [2.128, 7.709, 15.302], [7.411, 0.453, 22.705], [2.154, 4.298, 23.184], [5.716, 7.09, 20.487], [2.145, 4.822, 20.862], [3.98, 9.93, 18.861], [2.158, 0.525, 16.465], [2.781, 1.994, 20.476], [9.148, 4.296, 23.186], [7.389, 5.707, 22.705], [0.283, 5.706, 20.582], [4.01, 0.5, 20.594], [9.022, 4.418, 21.027], [5.646, 4.3, 23.188], [2.155, 2.863, 24.712], [9.116, 6.952, 20.997], [2.153, 8.113, 24.714], [2.288, 9.008, 16.99], [5.503, 10.058, 13.941], [7.747, 7.556, 18.874], [7.408, 8.431, 22.903], [5.302, 4.391, 16.187], [5.648, 5.668, 24.666], [5.744, 4.531, 20.994], [3.891, 0.451, 22.7], [0.178, 0.93, 16.83], [5.654, 9.542, 23.184], [5.646, 2.861, 24.712], [2.465, 9.693, 20.961], [3.904, 8.427, 22.895], [7.883, 2.55, 16.644], [3.898, 1.711, 24.281], [5.381, 8.418, 18.889], [3.9, 3.175, 22.887], [3.635, 7.34, 19.146], [7.402, 6.96, 24.29], [0.406, 8.431, 22.893], [0.408, 5.708, 22.7], [7.396, 3.181, 22.893], [8.767, 0.849, 17.054], [0.406, 6.964, 24.283], [2.155, 9.549, 23.186], [3.907, 5.704, 22.704], [6.726, 3.458, 15.076], [3.988, 4.266, 18.928], [0.107, 3.426, 19.7], [7.399, 1.714, 24.284], [9.158, 8.11, 24.715], [3.291, 6.28, 16.143], [5.732, 1.706, 19.994], [6.756, 8.005, 15.116], [7.944, 9.996, 15.707], [2.583, 2.252, 17.558], [6.117, 9.216, 17.088], [1.529, 2.969, 14.482], [7.476, 0.41, 10.563], [9.362, 3.289, 20.231], [2.36, 3.802, 15.065], [6.916, 9.106, 16.02], [3.95, 8.024, 14.466], [3.291, 4.306, 16.654], [7.844, 0.607, 13.714], [5.206, 6.44, 15.56], [8.473, 2.305, 20.068], [6.229, 1.431, 15.0], [4.02, 5.799, 20.489], [5.161, 0.569, 14.896], [9.478, 6.612, 16.001], [9.21, 7.27, 14.861], [5.819, 3.523, 19.265], [1.44, 9.649, 14.652], [0.498, 5.746, 17.671], [4.015, 0.589, 15.568], [1.459, 6.631, 13.746], [5.435, 3.373, 13.557], [7.299, 5.0, 18.872], [0.334, 9.459, 18.673], [5.873, 6.705, 17.475], [8.952, 9.748, 21.086], [1.542, 4.913, 17.819]]}, "structure_after_r2SCAN": {"cell_angstrom": [10.5, 10.5, 30.0], "elements": "Si Si O O O Si O Si Si O O Si O O Si O O O O O O Si O O Si Si Si Si O O O Si O O O O Si O Si O O O O O Si O O O Si O O Si O Si O O Si O O O Si O Si O O O O O Si O Si O O O O Hf O Hf O Hf O O Hf O Hf Hf O O Hf O O O Hf O Hf O Hf O O O Hf O Hf O Hf Hf O Hf O O O O O O O O O O O O Hf O O O O Hf Hf O O Hf O O O Hf Hf Hf O Hf O O Hf O O O O O O O B Sc B O B O Sc Sc Sc O O Sc B B O Sc O B O O O O O O O O", "tags": "011011000100011110110110101111011001110111111100100100111010000011000100212111112222122221121212211111221112212111212121221212121222212221112211111111111111111111111111111111", "positions_angstrom": [[5.265, 9.789, 6.341], [7.494, 5.804, 9.366], [9.936, 5.391, 13.205], [4.364, 3.748, 6.745], [8.622, 5.434, 10.478], [0.611, 6.405, 12.547], [2.082, 4.79, 7.396], [4.171, 7.804, 8.354], [0.012, 1.104, 7.068], [8.765, 9.941, 11.922], [4.382, 6.175, 8.073], [0.307, 8.926, 6.076], [2.952, 1.602, 7.55], [8.663, 3.059, 13.81], [9.175, 8.402, 11.603], [5.852, 3.411, 10.996], [7.271, 5.621, 14.394], [5.263, 8.869, 7.718], [9.913, 3.435, 11.432], [10.61, 7.912, 12.135], [6.665, 4.502, 8.866], [5.662, 8.101, 10.63], [1.782, 2.924, 9.287], [0.81, 10.486, 6.179], [1.069, 0.366, 13.814], [8.231, 9.89, 6.313], [4.801, 8.942, 13.202], [8.099, 6.98, 14.095], [6.844, 1.316, 12.143], [1.935, 1.541, 14.661], [0.596, 0.721, 8.566], [7.929, 6.178, 17.796], [0.832, 3.265, 13.583], [3.448, 6.298, 5.705], [4.139, 8.991, 5.414], [10.013, 0.619, 13.976], [3.101, 0.547, 11.661], [7.731, 2.086, 9.556], [2.056, 1.378, 8.884], [3.707, 9.673, 12.276], [9.154, 8.311, 9.954], [1.608, 0.601, 12.304], [6.502, 6.869, 10.038], [8.924, 5.841, 16.581], [10.082, 4.723, 10.442], [4.141, 1.71, 12.098], [1.498, 8.148, 5.285], [10.365, 4.466, 8.872], [9.908, 3.74, 13.036], [6.758, 9.815, 5.654], [2.825, 8.132, 7.496], [6.471, 3.067, 9.545], [8.307, 6.558, 8.165], [2.994, 7.885, 5.888], [4.178, 8.013, 9.937], [2.846, 0.576, 10.051], [5.613, 2.432, 12.246], [8.932, 0.849, 6.704], [8.167, 7.527, 12.579], [9.318, 9.075, 5.387], [3.603, 5.219, 6.966], [0.397, 2.699, 6.957], [4.455, 2.186, 7.352], [5.073, 0.924, 6.515], [6.299, 9.529, 10.319], [0.776, 5.653, 11.09], [5.297, 2.321, 8.751], [10.45, 8.149, 7.494], [1.056, 3.74, 8.066], [5.533, 7.891, 12.233], [9.045, 8.014, 8.324], [8.076, 9.159, 7.746], [2.811, 5.535, 24.563], [1.575, 7.386, 20.053], [9.806, 5.535, 24.56], [10.12, 8.407, 19.56], [8.649, 10.236, 18.643], [2.773, 8.713, 19.096], [10.61, 5.949, 18.567], [8.09, 0.471, 20.434], [9.799, 2.726, 24.619], [2.805, 0.284, 24.569], [1.057, 1.576, 24.197], [1.061, 0.323, 22.613], [2.722, 3.161, 19.183], [9.813, 9.414, 23.1], [9.811, 0.286, 24.571], [1.056, 3.049, 22.811], [4.558, 6.825, 24.195], [0.747, 6.386, 16.331], [6.439, 9.622, 20.737], [6.308, 7.975, 24.622], [7.994, 5.911, 20.62], [6.304, 0.284, 24.556], [2.48, 7.655, 15.233], [8.066, 0.318, 22.613], [2.809, 4.162, 23.092], [6.351, 6.956, 20.433], [2.776, 4.722, 20.782], [4.572, 9.833, 18.799], [2.468, 0.444, 16.416], [3.382, 1.866, 20.395], [9.804, 4.16, 23.093], [8.044, 5.571, 22.613], [0.902, 5.59, 20.486], [4.642, 0.395, 20.518], [9.631, 4.295, 20.938], [6.301, 4.165, 23.096], [2.811, 2.727, 24.62], [9.747, 6.845, 20.919], [2.808, 7.977, 24.621], [2.731, 8.925, 16.914], [5.826, 10.035, 13.877], [8.341, 7.452, 18.757], [8.063, 8.295, 22.81], [5.662, 4.382, 16.137], [6.304, 5.533, 24.574], [6.383, 4.384, 20.888], [4.546, 0.316, 22.608], [0.488, 0.872, 16.782], [6.309, 9.406, 23.092], [6.301, 2.725, 24.62], [3.112, 9.554, 20.909], [4.559, 8.291, 22.802], [8.089, 2.503, 16.75], [4.553, 1.576, 24.189], [5.982, 8.317, 18.868], [4.555, 3.039, 22.794], [4.255, 7.236, 19.102], [8.057, 6.824, 24.197], [1.061, 8.295, 22.8], [1.063, 5.572, 22.608], [8.051, 3.045, 22.801], [9.087, 0.806, 16.99], [1.061, 6.829, 24.191], [2.81, 9.413, 23.094], [4.562, 5.568, 22.611], [7.04, 3.4, 15.062], [4.578, 4.128, 18.838], [0.725, 3.352, 19.623], [8.054, 1.578, 24.191], [9.813, 7.975, 24.623], [3.667, 6.219, 16.047], [6.36, 1.586, 19.924], [7.114, 7.963, 15.06], [8.287, 9.957, 15.625], [2.988, 2.174, 17.461], [6.548, 9.141, 17.053], [1.852, 2.923, 14.4], [7.632, 0.38, 10.494], [9.982, 3.178, 20.141], [2.729, 3.746, 14.928], [7.301, 9.046, 15.958], [4.273, 8.038, 14.431], [3.669, 4.23, 16.521], [8.09, 0.541, 13.65], [5.594, 6.413, 15.561], [9.125, 2.166, 19.982], [6.55, 1.372, 14.993], [4.668, 5.657, 20.402], [5.476, 0.522, 14.849], [9.92, 6.503, 15.91], [9.574, 7.254, 14.847], [6.434, 3.378, 19.112], [1.69, 9.607, 14.654], [0.985, 5.667, 17.589], [4.314, 0.528, 15.489], [1.784, 6.663, 13.604], [5.713, 3.298, 13.576], [7.873, 4.889, 18.787], [0.972, 9.498, 18.721], [6.417, 6.606, 17.429], [9.574, 9.614, 20.987], [2.046, 4.859, 17.765]]}, "run_times": ["melt and quench of 2 cells with the learned potential PET-MAD, 64 runs (174 atoms): 3,039 to 5,379 s each on 4 vCPUs (AMD EPYC).", "r²SCAN relaxation, 127 runs (174 atoms): 98 to 826 s each on 16 vCPUs (AMD EPYC, Intel Xeon).", "HSE06 single point, 4 runs (174 atoms): 584 to 919 s each on 16 vCPUs (AMD EPYC, Intel Xeon)."]}